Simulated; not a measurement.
{"formula": "SrSc2Zn9", "space_group": "R-3m", "property": "plasma frequency and Fermi velocity", "method": {"name": "r²SCAN", "program": "The DFT code and BoltzTraP2 26.3.1", "known_error": "In our tests on 28 metals, its plasma frequencies missed the measured ones by 13% in the median and were mostly too high, most of all in the magnets Fe and FeSn, at 1.7 and 2.6 times the measured."}, "notes": ["BoltzTraP2 interpolated the bands from 2128 irreducible k-points. The sums over the Fermi surface are at 300 K, without spin–orbit coupling. The plasma frequency is Drude's, unscreened. All electrons are taken to have one mean free path λ, which isn't calculated. Correlations that make electrons heavier are left out."], "structure": {"cell": {"a": 5.349, "c": 25.089}, "sites": [["Sr", "3a", 0, 0, 0], ["Sc", "6c", 0, 0, 0.1464], ["Zn", "3b", 0, 0, 0.5], ["Zn", "6c", 0, 0, 0.3354], ["Zn", "18h", 0.1625, 0.8375, 0.2474]], "relaxed_in": "r²SCAN", "starting_structure": "a calculated one from the Alexandria database"}, "values": {"plasma_frequency_eV": 4.17, "rms_fermi_velocity_1e5_m_per_s": 4.64, "resistivity_times_mean_free_path_1e-16_ohm_m2": 14.0, "lowest_plasma_frequency_eV": 3.7, "highest_plasma_frequency_eV": 4.39, "resistivity_times_mean_free_path_along_best_axis_1e-16_ohm_m2": 12.5, "resistivity_times_mean_free_path_along_worst_axis_1e-16_ohm_m2": 18.6}, "ground_state": {"method": "r²SCAN", "program": "dft", "energy_above_hull_meV_per_atom": 28, "magnetic_order": "none"}, "notes_on_the_results": {"notes": ["The plasma frequency is 4.39 eV in the ab plane and 3.70 along c, with a root mean square of 4.17. On their own k-mesh, these sums have 0.53 states per eV and atom at the Fermi level.", "The resistivity times λ is 12.5 × 10⁻¹⁶ Ω m² in the ab plane and 18.6 along c, with a harmonic mean of 14.0."]}, "run_times": {"this_property": ["r²SCAN single point with band energies (12 atoms, 256 k-points, bands at 48 k-points): 15 s on 4 vCPUs (AMD EPYC).", "r²SCAN single point with band energies, 9 runs (12 atoms, 256 k-points): from 12 s (bands at 132 k-points) to 33 s (bands at 1,064 k-points) on 16 vCPUs (AMD EPYC), summing to 3.2 min.", "BoltzTraP2, band interpolation and Boltzmann transport, 5 runs (12 atoms, 8 bands): from 4 s (48 irreducible k-points) to 28 s (2,128 irreducible k-points) on 4 vCPUs (AMD EPYC), summing to 49 s.", "Together these used 55 vCPU-minutes."]}}